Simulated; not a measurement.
{"formula": "Rb4I3Cl", "space_group": "Cmmm", "property": "Bader charges", "method": {"name": "r²SCAN+rVV10, with Bader's analysis of the density", "program": "our DFT code", "known_error": "In our tests on over 100 crystals, our DFT code's and VASP's mean charges of an element differed by 0.01 e in the median, and by about 0.3 e at most, in perchlorates, where our DFT code's match a calculation with all the electrons."}, "notes": ["A Bader charge is not an oxidation state: in a salt it's usually smaller, and in an alloy it also counts how the atoms share the space.", "Our own script averages the atoms' charges, and gives any maximum of the density on a bond between two like atoms of a non-metal or metalloid to those atoms.", "The values leave out spin–orbit coupling.", "The remaining notes are on the crystal's structure and ground state.", "The gap of a halide in r²SCAN+rVV10 is typically 25 to 35% too narrow, by our tests.", "With spin–orbit coupling a gap in r²SCAN+rVV10 is usually too narrow, so it needn't be nearer the real one than the gap without."], "values": {"mean_charges_e": {"Rb": 0.83, "I": -0.82, "Cl": -0.87}, "mean_basin_volumes_Å3": {"Rb": 30.4, "I": 62.7, "Cl": 44.4}}, "structure": {"cell": {"a": 10.093, "b": 14.25, "c": 5.033}, "sites": [["Rb", "4g", 0.2308, 0, 0], ["Rb", "4j", 0, 0.239, 0.5], ["I", "2c", 0.5, 0, 0.5], ["I", "4e", 0.25, 0.25, 0], ["Cl", "2d", 0, 0, 0.5]], "relaxed_in": "r²SCAN+rVV10", "starting_structure": "a calculated one from the Alexandria database"}, "ground_state": {"method": "r²SCAN+rVV10", "program": "our DFT code", "energy_above_hull_meV_per_atom": 20, "magnetic_order": "none"}, "notes_on_the_results": {"notes": ["The basins leave out 2% of the cell, where the density is under 0.001 electrons per bohr³."]}, "run_times": {"this_property": ["Our DFT code, r²SCAN+rVV10 single point with Bader charges (8 atoms, 120 k-points): 28 s on 4 vCPUs (Intel Xeon)."]}}